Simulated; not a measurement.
{"title": "HF breaking the Si–Si dimer bond of (*Si)₂(*SiF)SiF, on Si(100)-(2×1), with one F on each dimer atom", "sort": "cleavage of a dimer bond", "process": "chemical etching, by neutral molecules or atoms in a vacuum, with no ions, light or solvent", "equation": "(*Si)₂(*SiF)SiF + HF(g) → (*Si)₂SiF₂ + *SiHF", "notation": "A star marks an atom that is bound to the rest of the solid, a dot a dangling bond, and (g) one molecule or atom in the gas.", "surface": "Si(100)-(2×1), with one F on each dimer atom.", "molecules": ["HF, hydrogen fluoride"], "series": [{"series": "A molecule breaks one of a surface atom's bonds (the proton's relay: none; the surface: Si(100)-(2×1), with one F on each dimer atom; the site: 1; the bond: to *SiF (a dimer bond); the atom's end groups: F; the atom's bonds to the solid: 3)", "what_changes": "the etchant", "here": "HF"}, {"series": "A molecule breaks one of a surface atom's bonds (the etchant: HF; the proton's relay: none; the surface: Si(100)-(2×1), with one F on each dimer atom; the site: 1; the atom's end groups: F; the atom's bonds to the solid: 3; the kind of bond: one to the solid)", "what_changes": "the bond", "here": "to *SiF (a dimer bond)"}, {"series": "A molecule breaks one of a surface atom's bonds (the etchant: HF; the proton's relay: none; the surface: Si(100)-(2×1), with one F on each dimer atom; the site: 1; the bond: to *SiF (a dimer bond); the atom's end groups: F; the atom's bonds to the solid: 3)", "what_changes": "the reacting element", "here": "Si"}, {"series": "A molecule breaks one of a surface atom's bonds (the etchant: HF; the proton's relay: none; the surface: Si(100)-(2×1), with one F on each dimer atom; the site: 1; the atom's end groups: F; the atom's bonds to the solid: 3; the kind of bond: one to the solid)", "what_changes": "the atom's replaced neighbours, and where an atom has unlike bonds the one that breaks", "here": "none, bond to *SiF (a dimer bond)"}, {"series": "A molecule breaks one of a surface atom's bonds (the etchant: HF; the proton's relay: none; the surface: Si(100)-(2×1), with one F on each dimer atom; the site: 1; the bond: to *SiF (a dimer bond); the atom's end groups: F; the atom's bonds to the solid: 3)", "what_changes": "the O atoms in its back bonds", "here": "0"}, {"series": "A molecule breaks one of a surface atom's bonds (the etchant: HF; the proton's relay: none; the surface: Si(100)-(2×1), with one F on each dimer atom; the site: 1; the bond: to *SiF (a dimer bond); the atom's end groups: F; the atom's bonds to the solid: 3)", "what_changes": "the dopant", "here": "none"}, {"series": "A molecule breaks one of a surface atom's bonds (the etchant: HF; the proton's relay: none; the surface: Si(100)-(2×1), with one F on each dimer atom; the site: 1; the bond: to *SiF (a dimer bond); the atom's end groups: F; the atom's bonds to the solid: 3)", "what_changes": "the strain, in %", "here": "0"}, {"series": "A molecule breaks one of a surface atom's bonds (the etchant: HF; the proton's relay: none; the atom's end groups: F; the atom's bonds to the solid: 3; the kind of bond: one to the solid)", "what_changes": "the surface and its site, and where an atom has unlike bonds the one that breaks", "here": "Si(100)-(2×1), with one F on each dimer atom; site 1; (*Si)₂(*SiF)SiF; bond to *SiF (a dimer bond)"}, {"series": "A molecule breaks one of a surface atom's bonds (the etchant: HF; the proton's relay: none; the surface: Si(100)-(2×1), with one F on each dimer atom; the site: 1; the atom's end groups at first: F; the kind of bond: one to the solid; the earlier steps' gas: F₂)", "what_changes": "the number of earlier steps on that atom, and where an atom has unlike bonds the one that breaks", "here": "0, (*Si)₂(*SiF)SiF, bond to *SiF (a dimer bond)"}, {"series": "A molecule breaks one of a surface atom's bonds (the etchant: HX; the proton's relay: none; the surface: Si(100)-(2×1), with one X on each dimer atom; the site: 1; the bond: to *SiX (a dimer bond); the atom's end groups: X; the atom's bonds to the solid: 3)", "what_changes": "the halogen X", "here": "F"}], "method": {"slab": "The slab was cut from the bulk crystal, with 7 atomic layers and an H-capped back. The lowest 2 layers and their H are held. For this record DFT relaxed all but the 32 held atoms of the slab's 80 (Si₅₆H₁₆F₈), in a periodic cell of 10.87 by 10.87 Å at 90° (1.18 nm²) that is 25 Å high.", "dft": "Plane-wave PAW DFT, with a cutoff of 570 eV (around which the plane waves fade out), a 2×2 mesh of k-points shifted from Γ by 0.5 and 0.5 of a step, Gaussian smearing of 0.01 eV and a dipole correction. Each gas is one molecule in a box, at the same cutoff. Structures were converged on r²SCAN+rVV10's own forces, to 0.03 eV/Å unless a doubt says otherwise, by our optimiser, in which a learned potential only chooses the next point. Each energy is then a single point with a search for lower electronic states, magnetic ones included. The values in HSE06-D3(BJ), rev-vdW-DF2, RPBE and ωB97M-V are such single points on r²SCAN+rVV10's structures, and not those methods' own minima or saddles. RPBE has no dispersion term, so can put a state that dispersion binds, as it does a large adsorbed molecule, far too high.", "search": "Paths were searched with the potential PET-MAD (PET-MAD-S 1.6, learned from r²SCAN without spin), with D3(BJ) added. From 1 choice of reacting atoms it relaxed 111 poses with the bonds half made, tried to climb from 17 of them to saddles, and drove the bonds from 10 other starts, and found 16 paths, repeats included. 2 of the lowest paths were then tried in DFT. The record gives one that runs downhill from the gas if there is one, and otherwise the lowest, preferring those without side reactions. Each saddle has a negative curvature in DFT, and was followed down on both sides. A lower path, or another reaction altogether, may exist. Any barrier between the gas and the path's start wasn't searched for in DFT. Beside those counts, a second search from 29 new starts, with another learned potential, offered DFT one further path. The lowest product was also sought by a second search, from new starts. DFT also relaxed an adsorbed form that an earlier search had met on this surface, for this step or another. That gave the adsorbed complex.", "clusters": "A value “on a cluster” is the slab's in ωB97M-V, plus the named method's less ωB97M-V's on H13F3Si9, which is cut from each structure around the reacting atoms, with H on its 12 cut bonds. A gas is its own cluster. Those runs are the DFT code's, all-electron and scalar-relativistic, with the functionals in x2c-TZVPPall with added diffuse functions, and with no counterpoise correction. CCSD(T) is on restricted Hartree–Fock orbitals, with a frozen core and frozen natural orbitals, in x2c-TZVPPall, and MP2 adds the step to x2c-QZVPPall with diffuse functions, without extrapolating. Whatever the cluster leaves out, such as most of a molecule's binding by dispersion, stays the hybrid's. As a test of the cut, the change from r²SCAN+rVV10 to ωB97M-V in the barrier differs by 0.02 eV between cluster and slab, or 1% of that value.", "zero_point_terms": "They are harmonic, from the vibrations of 10 atoms at and around the reacting bonds, with all the others held.", "warnings": "The optimiser's points go through the program's interface for dynamics, which can warn of a trajectory's energy whenever the search jumps to an unrelated structure. A real change of electronic state at a given structure shows against its single point, and is then listed as a doubt."}, "known_errors": ["Where 17 saddles from the same search were set against experiments, mostly for small molecules on silicon and metals, r²SCAN+rVV10's energy from the gas was off by 0.38 eV on average (70% of their mean size), and too low in 16. Against seven measured activation energies of eliminations from silanes, halodisilanes and germanes in the gas, r²SCAN+rVV10 with zero-point terms was off by 0.18 eV on average (8%), and missed our mark on the changes between like reactions (0.28 eV off, or about 100% of their mean size). On those molecules ωB97M-V (7%) and CCSD(T) (5%) met our marks. The highest step of one atom's removal didn't predict the measured activation energies of eight whole etches of Si and SiO₂, and missed our mark. Three of those, all by halogens or their atoms, had a stage for which no path to a stable product was found, and the other five were off by 0.8 eV on average (about 80%).", "In a random 44 steps with a whole barrier, a harder search from another seed moved that by a mean 0.04 eV (3%), and lowered no highest saddle by over 0.05 eV, but in two it found only a barrier 0.3 or 0.5 eV (5 or 48%) higher. Of eight with a partial or stray path, it lowered one by 1.05 eV (75% of those barriers' mean). Of 11 with no barrier, it gave a saddle in one. ", "Energies are electronic ones, extrapolated to no smearing, with no zero-point, thermal or entropy terms and no spin–orbit coupling. They hold for this slab and coverage, and the slab's size wasn't varied for this case."], "reacting_bonds": {"mechanism_searched": "The reacting Si atom gains F, and the Si atom from which it parts gains H.", "site_and_mechanism": "directly", "bonds_to_form": ["Si49–F81", "Si52–H82"], "bonds_to_break": ["F81–H82", "Si49–Si52"]}, "outcome": "One saddle was found on the path.", "values": [{"quantity": "barrier", "definition": "The energy of the saddle less that of the adsorbed complex. The path itself starts 0.08 eV above the latter, and no barrier between those two was calculated.", "eV": {"r²SCAN+rVV10": 1.55, "CCSD(T) on a cluster": 1.82, "HSE06-D3(BJ)": 1.59, "rev-vdW-DF2": 1.45, "RPBE": 1.5, "ωB97M-V": 1.67}, "agreement": "The slab's 4 methods with dispersion span 0.22 eV, or 14% of r²SCAN+rVV10's value.", "zero_point_term_to_add_eV": {"r²SCAN+rVV10": -0.07}}, {"quantity": "saddle's energy from the gas", "definition": "The energy of the saddle less that of the reactants apart. It's negative where the saddle lies below the gas's level.", "eV": {"r²SCAN+rVV10": 1.13, "CCSD(T) on a cluster": 1.43, "HSE06-D3(BJ)": 1.27, "rev-vdW-DF2": 1.11, "RPBE": 1.5, "ωB97M-V": 1.26}, "agreement": "The slab's 4 methods with dispersion agree on the sign, and span 0.16 eV, or 14% of r²SCAN+rVV10's value. RPBE, without dispersion, has the same sign as r²SCAN+rVV10.", "zero_point_term_to_add_eV": {"r²SCAN+rVV10": -0.02}}, {"quantity": "reverse barrier", "definition": "The energy of the saddle less that of the path's end.", "eV": {"r²SCAN+rVV10": 2.82, "CCSD(T) on a cluster": 3.1, "HSE06-D3(BJ)": 2.68, "rev-vdW-DF2": 2.58, "RPBE": 2.4, "ωB97M-V": 2.99}, "agreement": "The slab's 4 methods with dispersion span 0.41 eV, or 15% of r²SCAN+rVV10's value.", "zero_point_term_to_add_eV": {"r²SCAN+rVV10": -0.06}}, {"quantity": "adsorption energy", "definition": "The energy of the adsorbed complex less that of the reactants apart. It's negative where the gas binds, before it reacts. Only places near the reacting sites were searched.", "eV": {"r²SCAN+rVV10": -0.42, "CCSD(T) on a cluster": -0.38, "HSE06-D3(BJ)": -0.32, "rev-vdW-DF2": -0.34, "RPBE": 0.0, "ωB97M-V": -0.41}, "agreement": "The slab's 4 methods with dispersion agree on the sign, and span 0.10 eV, or 24% of r²SCAN+rVV10's value.", "zero_point_term_to_add_eV": {"r²SCAN+rVV10": 0.06}}, {"quantity": "reaction energy", "definition": "The energy of the path's end less that of the reactants apart. It's negative where the step releases energy. The product is the minimum in which this path ends, and may not be the lowest.", "eV": {"r²SCAN+rVV10": -1.69, "CCSD(T) on a cluster": -1.66, "HSE06-D3(BJ)": -1.41, "rev-vdW-DF2": -1.47, "RPBE": -0.91, "ωB97M-V": -1.73}, "agreement": "The slab's 4 methods with dispersion agree on the sign, and span 0.32 eV, or 19% of r²SCAN+rVV10's value. RPBE, without dispersion, has the same sign as r²SCAN+rVV10.", "zero_point_term_to_add_eV": {"r²SCAN+rVV10": 0.04}}], "rate_constants": {"about": "log₁₀ of rates in s⁻¹ over one saddle at one site, by harmonic transition-state theory. Each takes its method's energies, and r²SCAN+rVV10's quantum vibrations of the atoms that the zero-point terms cover, with those under 50 cm⁻¹ raised to that. The spread is that of the methods with dispersion. It isn't the whole error, since tunnelling, other paths, anharmonic motion and the other atoms' entropy are left out. None is given where a barrier is too low for the theory, or from a molecule that the method binds by under 3kT. They haven't been checked against measurements, and aren't rates of growth or etching.", "tables": [{"of": "From the gas over the saddle. It's for a free site and an ideal gas at 1 Torr, and holds while adsorbed molecules mostly desorb again. None is given where they would mostly fill the site.", "rates": [{"celsius": 25, "log10_per_second": {"r²SCAN+rVV10": -15.5, "CCSD(T) on a cluster": -20.6, "HSE06-D3(BJ)": -17.9, "rev-vdW-DF2": -15.2, "RPBE": -21.7, "ωB97M-V": -17.7}, "spread_in_decades": 5.4}, {"celsius": 250, "log10_per_second": {"r²SCAN+rVV10": -7.5, "CCSD(T) on a cluster": -10.4, "HSE06-D3(BJ)": -8.8, "rev-vdW-DF2": -7.3, "RPBE": -11.0, "ωB97M-V": -8.8}, "spread_in_decades": 3.1}, {"celsius": 600, "log10_per_second": {"r²SCAN+rVV10": -3.1, "CCSD(T) on a cluster": -4.9, "HSE06-D3(BJ)": -3.9, "rev-vdW-DF2": -3.0, "RPBE": -5.2, "ωB97M-V": -3.9}, "spread_in_decades": 1.9}]}, {"of": "From the adsorbed complex over the saddle. The molecule can desorb instead, so this doesn't rank gases by how readily they react.", "rates": [{"celsius": 25, "log10_per_second": {"r²SCAN+rVV10": -12.5, "CCSD(T) on a cluster": -17.0, "HSE06-D3(BJ)": -13.2, "rev-vdW-DF2": -10.8, "RPBE": null, "ωB97M-V": -14.6}, "spread_in_decades": 6.2}, {"celsius": 250, "log10_per_second": {"r²SCAN+rVV10": -1.8, "CCSD(T) on a cluster": -4.4, "HSE06-D3(BJ)": -2.2, "rev-vdW-DF2": -0.8, "RPBE": null, "ωB97M-V": -3.0}, "spread_in_decades": 3.6}, {"celsius": 600, "log10_per_second": {"r²SCAN+rVV10": 3.9, "CCSD(T) on a cluster": 2.4, "HSE06-D3(BJ)": 3.7, "rev-vdW-DF2": 4.5, "RPBE": null, "ωB97M-V": 3.2}, "spread_in_decades": 2.1}]}, {"of": "Backwards from the path's end over the saddle.", "rates": [{"celsius": 25, "log10_per_second": {"r²SCAN+rVV10": -33.9, "CCSD(T) on a cluster": -38.6, "HSE06-D3(BJ)": -31.6, "rev-vdW-DF2": -29.9, "RPBE": -26.8, "ωB97M-V": -36.8}, "spread_in_decades": 8.7}, {"celsius": 250, "log10_per_second": {"r²SCAN+rVV10": -13.6, "CCSD(T) on a cluster": -16.3, "HSE06-D3(BJ)": -12.2, "rev-vdW-DF2": -11.3, "RPBE": -9.5, "ωB97M-V": -15.2}, "spread_in_decades": 5.0}, {"celsius": 600, "log10_per_second": {"r²SCAN+rVV10": -2.7, "CCSD(T) on a cluster": -4.3, "HSE06-D3(BJ)": -1.9, "rev-vdW-DF2": -1.3, "RPBE": -0.3, "ωB97M-V": -3.7}, "spread_in_decades": 3.0}]}]}, "notes": ["A separate search over sites and conformers found no product of this equation alone that lies more than 0.05 eV below this path's.", "HSE06-D3(BJ)'s values are less sure, since the program warned of the saddle (dispersion reference change)."], "states": {"about": "All of these are r²SCAN+rVV10's, unless a key names another method. An atom's number is its place in the cell, and a bonded neighbour is any atom within about 1.3 times the sum of the covalent radii, which at a saddle can be a mere contact. Energies count from the surface before the step, with any arriving gas far away. An imaginary wavenumber is from DFT's curvature along a direction that the optimiser's model gave, so its size is a lower limit. Stiff vibrations are the harmonic ones above 1300 cm⁻¹, of the atoms around the reacting bonds alone. Bader's charges are left out where their basins were doubtful, and on a slab with covalent bonds between like atoms, where their signs can mislead. Löwdin's are on another scale, and are too positive by the electrons that their orbitals miss, as their mean shows. A slab's gap and edges are those of the whole thin slab at its k-points, surface states and underside included, so they aren't the material's own. Those points omit Γ, so they can overstate even the slab's gap, and serve only to compare states. Where a molecule has no bound empty level, its LUMO is a state of its box. The dipole is the whole cell's, and is positive where its positive end is on top.", "in_order": [{"state": "the surface before the step", "is": "a minimum", "lengths_Å": {"Si49–Si52": 2.42}, "bonded_neighbours_Å": {"Si49": "F73 1.60, Si48 2.35, Si41 2.35, Si52 2.42", "Si52": "F76 1.60, Si43 2.35, Si44 2.35, Si49 2.42"}, "loewdin_charges_e": {"Si49": 0.69, "Si52": 0.69, "mean of all atoms": 0.04}, "gap_eV": {"r²SCAN+rVV10": 1.42, "HSE06-D3(BJ)": 1.88}, "band_edges_from_the_vacuum_eV": {"r²SCAN+rVV10": {"highest_filled": -6.74, "lowest_empty": -5.32}, "HSE06-D3(BJ)": {"highest_filled": -7.12, "lowest_empty": -5.24}}, "dipole_e_Å": -1.01}, {"state": "the arriving gas", "is": "a molecule of HF", "lengths_Å": {"F81–H82": 0.92}, "stiff_vibrations_per_cm": [4095], "bonded_neighbours_Å": {"F81": "H82 0.92", "H82": "F81 0.92"}, "loewdin_charges_e": {"F81": -0.46, "H82": 0.53, "mean of all atoms": 0.04}, "homo_lumo_gap_eV": {"r²SCAN+rVV10": 9.73, "HSE06-D3(BJ)": 10.74}}, {"state": "the adsorbed complex", "is": "a minimum off the path, the lowest that was found with the gas whole, which may lie at another site", "energy_eV": -0.42, "lengths_Å": {"F81–H82": 0.93, "H82–F80": 1.94, "F81–Si48": 3.04}, "stiff_vibrations_per_cm": [3893], "bonded_neighbours_Å": {"Si48": "Si56 2.35, Si49 2.35, Si36 2.35, Si33 2.37", "F80": "Si56 1.63", "F81": "H82 0.93", "H82": "F81 0.93"}, "loewdin_charges_e": {"Si48": -0.03, "F80": -0.47, "F81": -0.45, "H82": 0.51, "mean of all atoms": 0.04}, "gap_eV": {"r²SCAN+rVV10": 1.42, "HSE06-D3(BJ)": 1.88}, "dipole_e_Å": -0.86}, {"state": "the path's start", "is": "a minimum", "energy_eV": -0.34, "lengths_Å": {"Si49–F81": 3.14, "Si52–H82": 2.85, "F81–H82": 0.93, "Si49–Si52": 2.42}}, {"state": "the saddle", "is": "a saddle", "energy_eV": 1.13, "lengths_Å": {"Si49–F81": 1.95, "Si52–H82": 2.1, "F81–H82": 1.0, "Si49–Si52": 2.96}, "angles_deg": {"H82–F81–Si49": 85, "Si52–Si49–F81": 73, "F81–H82–Si52": 157, "Si49–Si52–H82": 45}, "imaginary_wavenumber_per_cm": 389, "stiff_vibrations_per_cm": [2545], "bonded_neighbours_Å": {"Si49": "F73 1.63, F81 1.95, Si48 2.34, Si41 2.34", "Si52": "F76 1.63, Si43 2.36, Si44 2.36", "F81": "H82 1.00, Si49 1.95", "H82": "F81 1.00"}, "loewdin_charges_e": {"Si49": 0.9, "Si52": 0.5, "F81": -0.34, "H82": 0.41, "mean of all atoms": 0.04}, "gap_eV": {"r²SCAN+rVV10": 1.44, "HSE06-D3(BJ)": 1.9}, "dipole_e_Å": -0.84}, {"state": "the path's end", "is": "a minimum", "energy_eV": -1.69, "lengths_Å": {"Si49–F81": 1.59, "Si52–H82": 1.48, "F81–H82": 2.37, "Si49–Si52": 4.13}, "stiff_vibrations_per_cm": [2268], "bonded_neighbours_Å": {"Si49": "F81 1.59, F73 1.60, Si41 2.34, Si48 2.34", "Si52": "H82 1.48, F76 1.62, Si43 2.36, Si44 2.36", "F81": "Si49 1.59", "H82": "Si52 1.48"}, "loewdin_charges_e": {"Si49": 1.25, "Si52": 0.82, "F81": -0.46, "H82": -0.04, "mean of all atoms": 0.04}, "gap_eV": {"r²SCAN+rVV10": 1.46, "HSE06-D3(BJ)": 1.92}, "dipole_e_Å": -0.9}]}, "structures": {"about": "Positions in Å of the reacting groups and the atoms that hold them, with the vacuum along +z. The minima and saddles are r²SCAN+rVV10's. The slab is periodic in its plane, so two bonded atoms may be printed a cell apart.", "the path's start": "Si41 4.14 6.74 13.71; Si43 4.01 1.42 13.74; Si44 6.75 4.14 13.72; Si48 1.41 4.02 13.76; Si49 3.22 4.96 14.93; Si52 4.93 3.24 14.91; F73 2.88 5.44 16.42; F76 5.33 2.84 16.44; F81 2.75 2.68 17.04; H82 3.62 2.57 17.35", "the saddle": "Si41 4.17 6.76 13.70; Si43 4.03 1.43 13.73; Si44 6.72 4.12 13.73; Si48 1.39 3.98 13.70; Si49 2.85 5.31 14.96; Si52 4.94 3.21 14.98; F73 1.79 6.37 15.59; F76 5.53 2.63 16.38; F81 3.22 4.91 16.83; H82 3.88 4.25 16.46", "the path's end": "Si41 4.14 6.79 13.70; Si43 4.03 1.39 13.73; Si44 6.76 4.13 13.73; Si48 1.37 4.01 13.70; Si49 2.64 5.52 14.97; Si52 5.56 2.60 15.05; F73 1.60 6.55 15.61; F76 6.66 1.49 15.46; F81 3.35 4.80 16.20; H82 5.02 3.13 16.32"}, "run_times": ["search for the step's paths with the learned potential PET-MAD and D3(BJ) (82 atoms): 1,767 s on 16 vCPUs (Intel Xeon).", "starts for a second search with the learned potential PET-MAD and D3(BJ) (82 atoms): 235 s on 8 vCPUs (AMD EPYC).", "searches for saddles and their ends with a learned potential, and not DFT (82 atoms): 114 s on one shared H100.", "single points on a second search's paths with the learned potential PET-MAD and D3(BJ) (82 atoms): 21 s on 4 vCPUs (Intel Xeon).", "r²SCAN+rVV10 relaxation, with the learned potential PET-MAD choosing the steps, 6 runs (80 to 82 atoms): 30 to 69 s each on 16 vCPUs (AMD EPYC).", "r²SCAN+rVV10 single point, with a search for lower electronic states, 9 runs (80 to 82 atoms): 48 to 130 s each on 16 vCPUs (AMD EPYC, Intel Xeon).", "r²SCAN+rVV10 relaxation of a molecule in the DFT code, with the learned potential PET-MAD choosing the steps (2 atoms): 11 s on 8 vCPUs (AMD EPYC).", "r²SCAN+rVV10 single point of a molecule in the DFT code, with a search for lower electronic states (2 atoms): 17 s on 8 vCPUs (AMD EPYC).", "r²SCAN+rVV10 search for saddles and their ends in the DFT code, with the learned potential PET-MAD choosing the steps (82 atoms): 534 s on 16 vCPUs (AMD EPYC).", "search for the lowest product with the learned potential PET-MAD and D3(BJ) (82 atoms): 276 s on 16 vCPUs (AMD EPYC).", "first guesses at the step's saddles with the learned potential PET-MAD and D3(BJ) (82 atoms): 319 s on 16 vCPUs (AMD EPYC).", "relaxations with a learned potential, and not DFT (82 atoms): 23 s on one shared H100.", "checks of the proposed structures with the learned potential PET-MAD and D3(BJ) (82 atoms): 15 s on 8 vCPUs (AMD EPYC).", "rev-vdW-DF2 single point of a molecule in the DFT code, with a search for lower electronic states (2 atoms): 9 s on 8 vCPUs (AMD EPYC).", "RPBE single point of a molecule in the DFT code, with a search for lower electronic states (2 atoms): 6 s on 8 vCPUs (AMD EPYC).", "HSE06-D3(BJ) single point of a molecule in the DFT code, with a search for lower electronic states (2 atoms): 12 s on 8 vCPUs (AMD EPYC).", "ωB97M-V single point of a molecule in the DFT code, with a search for lower electronic states (2 atoms): 30 s on 8 vCPUs (AMD EPYC).", "rev-vdW-DF2 single point, with a search for lower electronic states (80 atoms): 40 s on 16 vCPUs (AMD EPYC).", "RPBE single point, with a search for lower electronic states (80 atoms): 32 s on 16 vCPUs (AMD EPYC).", "HSE06-D3(BJ) single point, with a search for lower electronic states (80 atoms): 18 s on one H200.", "ωB97M-V single point, with a search for lower electronic states (80 atoms): 35 s on one H200.", "rev-vdW-DF2 single points on 3 structures in the DFT code, with a search for lower electronic states (82 atoms): 119 s on 16 vCPUs (AMD EPYC).", "RPBE single points on 3 structures in the DFT code, with a search for lower electronic states (82 atoms): 86 s on 16 vCPUs (AMD EPYC).", "HSE06-D3(BJ) single points on 3 structures in the DFT code, with a search for lower electronic states (82 atoms): 43 s on one H100.", "ωB97M-V single points on 3 structures in the DFT code, with a search for lower electronic states (82 atoms): 106 s on one H100.", "r²SCAN+rVV10 force constants by finite differences in the DFT code, 4 runs (80 to 82 atoms): 278 to 675 s each on 16 vCPUs (AMD EPYC).", "r²SCAN+rVV10 force constants by finite differences in the DFT code (2 atoms): 25 s on 8 vCPUs (AMD EPYC).", "single points of a molecule or a capped cluster in HSE06-D3(BJ), ωB97M-V, r²SCAN+rVV10, in a triple-zeta basis, in the DFT code, 5 runs (2 to 25 atoms): 3 to 59 s each on 8 vCPUs (AMD EPYC, Intel Xeon).", "CCSD(T) of a molecule or a capped cluster in a triple-zeta basis, with MP2 in a quadruple-zeta one, in the DFT code, 4 runs (23 to 25 atoms): 140 to 265 s each on 32 vCPUs (AMD EPYC, Intel Xeon).", "CCSD(T) of a molecule or a capped cluster in a triple-zeta basis, with MP2 in a quadruple-zeta one, in the DFT code (2 atoms): 4 s on 8 vCPUs (AMD EPYC)."]}